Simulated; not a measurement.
{"formula": "MgFeGeO4", "space_group": "Imma", "property": "lattice thermal conductivity", "of": {"temperature_K": 600}, "method": {"name": "the phonons' Boltzmann equation with three-phonon, four-phonon and isotope scattering but none by spins, and wave-like tunnelling between branches, on forces from r²SCAN+U", "program": "The DFT code, phono3py 4.13 and FourPhonon 1.3, with our own scripts for the force constants", "known_error": "In our test of r²SCAN near 300 K on 44 crystals that are bonded in three dimensions, it lay typically 13% above single crystals' measured values and 50% above polycrystals', and one in ten was off by a factor of 2. None of those was a metal or a magnet, or held hydrogen."}, "notes": ["The crystal is taken as perfectly ordered, and any mixing of its elements on one kind of site, as in a solid solution, would usually lower the conductivity, and greatly if their masses differ widely.", "The conductivity is a mean over directions, for the perfect lattice as it is at 0 K, whether or not that survives to this temperature.", "The force constants were fitted to the forces in 50 randomly displaced supercells, with Born charges found by perturbation theory with PBEsol+U, on the crystal as relaxed in that, with a U of 3.5 eV on Fe.", "The forces are those of the antiferromagnetic state that was calculated, at 0 K. Heat that the spins carry is left out, and so is their scattering of phonons. That scattering would lower the lattice's part, above all where the spins are disordered. In our test at 300 K, MnF₂, MnO and MnTe, and NiO and Fe₂O₃ with a U, came out at 0.7 to 1.4 times their measured conductivities, but Cr₂O₃ at 3.4 times.", "The strongest bonds set the cubic forces' share, which says little of a loosely held atom.", "The carriers' medians are weighted by the heat that each mode carries, and that of the free path needn't be the product of the other two. These medians follow whichever modes still carry the heat, so more scattering can raise them.", "Branches are counted from the lowest at each wavevector.", "The phonons' mesh has 630 wavevectors, and a listed mode's share of the heat is that of all its equivalent wavevectors together. The modes nearest Γ also stand for the longer waves that the mesh misses, so their shares, and those of the lowest frequencies, depend on the mesh.", "Tunnelling between branches is in the conductivity, and is left out of the shares of the heat and of the medians.", "An element's sites are numbered in the order in which the structure lists them.", "The heat capacity and the diffusivity too are the vibrations' alone.", "Wavevectors q are in the reciprocal axes of the conventional cell.", "The remaining notes are on the crystal's structure and ground state.", "In our tests on oxides, the gap in r²SCAN with a U missed measured ones by 0.5 eV on average, and was about as often too wide as too narrow.", "r²SCAN+U can choose the wrong magnetic order, or give one to a crystal that really has none."], "structure": {"cell": {"a": 5.823, "b": 5.966, "c": 8.368}, "sites": [["Mg", "4a", 0, 0, 0], ["Fe", "4c", 0.25, 0.25, 0.25], ["Ge", "4e", 0, 0.25, 0.6248], ["O", "8h", 0, 0.0079, 0.7492], ["O", "8i", 0.2498, 0.25, 0.9971]], "relaxed_in": "r²SCAN+U (U = 2.5 eV on Fe)", "starting_structure": "a calculated one from the Alexandria database"}, "values": {"conductivity_W_per_m_K": 9.4, "conductivity_by_axis_W_per_m_K": {"a": 9.1, "b": 10, "c": 9.0}, "isotopically_pure_conductivity_W_per_m_K": 9.5, "conductivity_in_100_nm_grains_W_per_m_K": 6.4, "conductivity_by_axis_within_one_100_nm_grain_W_per_m_K": {"a": 6.0, "b": 7.2, "c": 6.0}, "frequency_below_which_heat_is_carried_in_100_nm_grains_cm-1": {"50%": 113, "90%": 272}, "percent_of_heat_by_the_lowest_three_branches_in_100_nm_grains": 72, "lattice_thermal_diffusivity_mm2_per_s": 2.6, "isochoric_heat_capacity_MJ_per_m3_K": 3.67, "heat_carriers": {"median_free_path_nm": 35, "median_speed_km_per_s": 4.0, "median_lifetime_ps": 7.2, "percent_of_heat_capacity_that_carries_half_the_heat": 0.67}, "frequency_below_which_heat_is_carried_cm-1": {"50%": 89, "90%": 221}, "percent_of_heat_by_frequency_cm-1": {"0 to 50": 23, "50 to 100": 34, "100 to 150": 23, "150 to 200": 8, "200 to 250": 4, "250 to 300": 3, "over 300": 5}, "percent_of_heat_by_branch": {"1": 21, "2": 36, "3": 24, "4": 2, "5": 1, "6": 1, "7 to 42": 14}, "modes_that_carry_the_most_heat": [{"branch": 2, "at": "q = (1/9, 1/7, 1/5)", "equivalent_wavevectors": 8, "frequency_cm-1": 58, "speed_km_per_s": 4.3, "lifetime_ps": 26, "percent_of_heat": 3.0}, {"branch": 3, "at": "q = (1/9, 0, 0)", "equivalent_wavevectors": 2, "frequency_cm-1": 49, "speed_km_per_s": 7.6, "lifetime_ps": 32, "percent_of_heat": 2.8}, {"branch": 3, "at": "q = (0, 1/7, 1/5)", "equivalent_wavevectors": 4, "frequency_cm-1": 88, "speed_km_per_s": 7.6, "lifetime_ps": 14, "percent_of_heat": 2.7}, {"branch": 2, "at": "q = (1/9, 0, 0)", "equivalent_wavevectors": 2, "frequency_cm-1": 28, "speed_km_per_s": 4.4, "lifetime_ps": 89, "percent_of_heat": 2.7}, {"branch": 1, "at": "q = (0, 0, 1/5)", "equivalent_wavevectors": 2, "frequency_cm-1": 34, "speed_km_per_s": 4.2, "lifetime_ps": 72, "percent_of_heat": 2.6}, {"branch": 3, "at": "q = (0, 1/7, 0)", "equivalent_wavevectors": 2, "frequency_cm-1": 63, "speed_km_per_s": 7.7, "lifetime_ps": 20, "percent_of_heat": 2.6}, {"branch": 2, "at": "q = (1/9, 1/7, 0)", "equivalent_wavevectors": 4, "frequency_cm-1": 45, "speed_km_per_s": 4.4, "lifetime_ps": 38, "percent_of_heat": 2.4}, {"branch": 2, "at": "q = (0, 0, 1/5)", "equivalent_wavevectors": 2, "frequency_cm-1": 36, "speed_km_per_s": 4.4, "lifetime_ps": 56, "percent_of_heat": 2.3}], "heat_capacity_weighted_anharmonic_linewidth_percent_of_frequency": 3.0, "cubic_forces_at_classical_thermal_displacements_percent_of_harmonic": 23, "four_phonon_percent_of_heat_carrying_phonons_scattering": 6, "tunnelling_percent_of_conductivity": 8}, "ground_state": {"method": "r²SCAN+U", "program": "dft", "energy_above_hull_meV_per_atom": 0, "magnetic_order": "antiferromagnetic"}, "notes_on_the_results": {"notes": ["The conductivity would be 6% higher without four-phonon scattering, and unchanged in the relaxation-time approximation.", "Our own correction for the longest sound waves, which phono3py's mesh samples poorly, gives 13% of the conductivity.", "The grains' walls are taken to scatter every phonon. The conductivity in grains includes 0.72 W/(m K) of tunnelling, which was calculated again with the walls' scattering added to the modes' widths. The values by axis within one grain include tunnelling.", "Tunnelling isn't calculated again for the mean values without four-phonon scattering and with one isotope of each element, but is held at 0.72 W/(m K).", "By the fitted force constants, the lowest optical mode at Γ is 167 cm⁻¹, with 78% of its kinetic energy on Fe, 12% on Mg and 10% on O (10% on O2); and the lowest mode of the waves that double the cell, at q = (1/2, 0, 1/2), is 119 cm⁻¹, moving the atoms mostly along b, with 41% of its kinetic energy on Fe, 40% on Ge and 19% on O (16% on O1). A mode can be low because its atoms are heavy, so these shares needn't show which atom is held most loosely.", "A separate calculation of its harmonic spectrum, by frozen waves, found no imaginary mode at its own wavevectors."]}, "run_times": {"this_property": ["Drawing of randomly displaced supercells: 2 s on 4 vCPUs (AMD EPYC).", "r²SCAN+U single point, 54 runs (spin-polarised): from 23 s (112 atoms, 2 k-points) to 2.6 min (140 atoms, 6 k-points) on 16 vCPUs (AMD EPYC), summing to 62 min.", "PBEsol+U single point, 2 runs (28 atoms, 36 k-points, spin-polarised): 18 to 21 s each on 4 vCPUs (AMD EPYC).", "PBEsol+U single point (28 atoms, 150 k-points, spin-polarised): 12 s on 16 vCPUs (AMD EPYC).", "PBEsol+U search for the lowest filling of the orbitals (28 atoms, 8 k-points, spin-polarised, light settings): 32 s on 4 vCPUs (AMD EPYC).", "PBEsol+U relaxation (28 atoms, 36 k-points, spin-polarised, 6 steps): 15 s on 16 vCPUs (AMD EPYC).", "PBEsol+U single point with band energies, 2 runs (28 atoms, 150 k-points, spin-polarised): 13 s (bands at 4 k-points) and 26 s (bands at 72 k-points) on 16 vCPUs (AMD EPYC).", "PBEsol+U DFPT permittivity and Born charges with their ground state (28 atoms, 72 k-points, further k-points of its own for the field's response, spin-polarised): 1.9 min on 16 vCPUs (AMD EPYC).", "phono3py and FourPhonon, phonon Boltzmann transport with three-phonon scattering and randomly sampled four-phonon processes, after a fit of force constants to given forces (14 atoms, 630 three-phonon q-points): 3.5 min on 16 vCPUs (Intel Xeon).", "Together these used 18 vCPU-hours."]}}